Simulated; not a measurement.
{"formula": "YCuS2", "space_group": "Pnma", "property": "point defect", "of": {"defect": "Mg on Y's site"}, "method": {"name": "r²SCAN supercell at one k-point, searched from several starting structures in PBEsol, corrected for its size, and set against HSE06's band edges", "program": "VASP 6.6.1, with our DFT code for the band edges and the permittivity, and pydefect 0.10.1 for the correction", "known_error": "Twenty-four acceptors' levels were 0.26 eV from measured ones on average, and mostly too deep; formation energies were 0.5 eV off for Schottky and Frenkel pairs, nearly all in halides, and a like calculation of neutral oxygen vacancies was 0.8 eV off."}, "notes": ["Charges from +1 to −1 were calculated, in a supercell of 64 atoms whose images lie 10.1 Å apart. There, at one mean-value k-point, away from Γ, VASP relaxed eight defect structures with PBEsol, and then, with r²SCAN, the best at each charge that the defect held. A relaxation stops, often at its first step in the second functional, once it is predicted to gain under 4 meV more in the first or 8 meV in the second, and that gain is counted. One that runs out of steps may have up to 50 meV left. The size correction (after Kumagai and Oba) uses a static permittivity of 13.3 to 16.0 by axis.", "The remaining notes are on the crystal's structure and ground state.", "r²SCAN puts Cu's and Ag's filled d levels too high, so such a compound's gap is typically 0.6 to 1.1 eV too narrow, and can close."], "caution": "Some of these results are doubtful; see the notes after them.", "values": {"host_band_gap_eV": 2.67, "stable_charges": [0, -1], "further_charges_may_be_stable": true, "transition_levels": [{"charges": "0/-1", "above_valence_band_eV": null, "below_conduction_band_eV": null}], "formation_energy_with_fermi_level_at_valence_band_top_eV": {"+1": 1.86, "0": null, "-1": 1.43}, "formation_energy_with_fermi_level_in_mid_gap_eV": 0.1, "growth_for_these_energies": {"favours_the_defect": "most", "chemical_potentials_from_elements_at_0_K_eV": {"Mg": -2.9, "Y": -5.39}, "in_equilibrium_with": ["solid CuS from the Materials Project", "solid MgS from the Materials Project"]}}, "structure": {"cell": {"a": 13.454, "b": 3.946, "c": 6.245}, "sites": [["Y", "4c", 0.1345, 0.25, 0.0023], ["Cu", "4c", 0.4565, 0.25, 0.1218], ["S", "4c", 0.2979, 0.25, 0.2562], ["S", "4c", 0.4612, 0.25, 0.7461]], "relaxed_in": "r²SCAN", "starting_structure": "a measured one from the Crystallography Open Database"}, "ground_state": {"method": "r²SCAN", "program": "our DFT code", "energy_above_hull_meV_per_atom": 0, "magnetic_order": "none"}, "notes_on_the_results": {"notes": ["Aligned by the mean electrostatic potential, HSE06's valence-band top lies 0.65 eV below r²SCAN's, and its conduction-band bottom 0.10 eV above r²SCAN's, whose gap is 1.92 eV with the supercell's settings. Unless it is said below, a deep level stays put while those edges move, so its depth changes by that edge's shift.", "The level (0/−1) isn't settled: at a charge of 0, the search for a trapped hole found only one that has at most a quarter of its orbital on any one atom, and whose depth this method can't give. It isn't known whether the defect can turn positive.", "At a charge of −1, it has 6 S at 2.48 to 2.87 Å, where Y had 6 S at 2.66 to 2.81 Å.", "At a charge of +1 it or the atoms near it can rearrange, but the best such structure that was found misses being stable by 0.49 eV where it comes nearest: it has 5 S at 2.41 to 2.58 Å, where Y had 6 S at 2.66 to 2.81 Å (of which 1 S is now 3.31 Å away), and lies 0.5 Å off the site, and 2 S atoms have moved 0.9 Å off their sites.", "These further numbers aren't settled. At a charge of 0 the search for a trapped hole found one that is bound by 0.09 eV, but only 22% of it lies on its leading atom. The distortion that traps the hole costs 0.49 eV, so that its light would peak at 2.09 eV.", "These numbers aren't settled, and are only for information. With the Fermi level at the valence-band top, the formation energy came out at 1.37 eV or less at a charge of 0. A bound isn't a run's energy, but that of the next charge with a weakly bound carrier added.", "With the Fermi level less than 1.24 eV below the conduction-band bottom its energy is below zero, so it would form until it had pushed the Fermi level back.", "Only the nearest neighbours are listed, so longer bonds may be left out. HSE06 often makes so wide a gap too narrow, by a few tenths of an eV or, in the widest, by over 2 eV, so levels may lie further from one edge or both than is given, and one just inside the true gap may be missed. The edges' error also passes into the formation energies of charged states, and of those with a shallow or localised carrier.", "Another form of this crystal is 1 meV per atom lower, so this one may be unstable to a distortion that this supercell can't hold."]}, "run_times": {"this_property": ["Our DFT code, r²SCAN single point (16 atoms, 30 k-points): 10 s on 4 vCPUs (AMD EPYC).", "Our DFT code, HSE06 single point with band energies (16 atoms, 30 k-points, bands at 4 k-points): 1.8 min on 16 vCPUs (AMD EPYC).", "Our DFT code, r²SCAN single point with band energies (16 atoms, 64 k-points, bands at 4 k-points): 16 s on 4 vCPUs (AMD EPYC).", "Our DFT code, r²SCAN DFPT Γ-point phonons, permittivity and Born charges with their ground state (16 atoms, 48 k-points, further k-points of its own for the field's response): 88 s on 16 vCPUs (AMD EPYC).", "pydefect, finite-size charge corrections, 11 runs: 2 to 3 s each on 4 vCPUs, summing to 29 s.", "Its runs, timed or not, include those on the perfect crystal, and any on an element, but not those behind its hull of competing phases."]}}